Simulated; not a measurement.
{"formula": "Sr5Au2Zn", "space_group": "I4/mcm", "property": "orbital make-up of the electronic states", "method": {"name": "r²SCAN, with Löwdin's projections of the states", "program": "our DFT code", "known_error": "In our tests on 61 crystals, our DFT code and VASP agreed within 0.05 eV on a centre and 1 point on a share nine times in ten, but another choice of orbitals often changes a share by 10 to 60% of itself, and typically moves a centre by 0.1 eV, or by 0.3 for an early metal's d and 0.7 for a metal's p."}, "notes": ["Our DFT code projects the states on free atoms' orbitals, made orthogonal by Löwdin's method, and our own script averages over energy, so counts and shares are approximate.", "The values leave out spin–orbit coupling."], "caution": "Some of these results are doubtful; see the notes after them.", "values": {"filled_shells": null, "shares_at_the_fermi_level_percent": null}, "structure": {"cell": {"a": 8.42, "c": 15.567}, "sites": [["Sr", "4c", 0, 0, 0], ["Sr", "16l", 0.1681, 0.6681, 0.1404], ["Au", "8h", 0.3728, 0.8728, 0], ["Zn", "4a", 0, 0, 0.25]], "relaxed_in": "r²SCAN", "starting_structure": "a calculated one from the Alexandria database"}, "ground_state": {"method": "r²SCAN", "program": "our DFT code", "energy_above_hull_meV_per_atom": 7, "magnetic_order": "ferromagnetic"}, "notes_on_the_results": {"notes": ["A run for this analysis departs from the ground state's: a moment differs by 0.21 μB. So one of the two isn't converged, or they are in different states. For that reason its figures, which follow, don't count as the crystal's values. Filled states per atom, of the shells that this analysis covers, with their centre, and in brackets their mean energies around the 10% and the 90% mark: Au 5d, 9.9 electrons at −4.82 eV (−5.23 to −4.37); Zn 3d, 10.0 electrons at −7.12 eV (−7.16 to −7.08). Energies are from the Fermi level, and states are counted down to −12 eV, or −17 for Zn 3d. A shell may have gaps between its marks, and a little weight in a distant band can pull either one far out.", "A run for this analysis departs from the ground state's: a moment differs by 0.21 μB. So one of the two isn't converged, or they are in different states. For that reason its figures, which follow, don't count as the crystal's values. States at the Fermi level, per eV and per atom of each element: Sr 4d 0.586, Au 5d 0.025 and Zn 3d 0.003. So the states there are 67% Sr 4d, 1% Au 5d and 32% in other orbitals. The d shell of Sr is wide enough to take in part of its neighbours' states, so its share can be too high. All the states, of both spins, per eV and atom: 0.550 at the Fermi level. Below it they average 0.633 over 0.3 eV and 0.514 over 1.5 eV, and above it 0.756 and 0.907. Within 1.5 eV of the Fermi level, and averaged over about 0.1 eV, that density is highest (1.53) at +0.90 eV, and stays above half of that from +0.18 to +1.08 eV. It is lowest (0.15) at +1.25 eV.", "The remaining notes are on the crystal's structure and ground state.", "DFT often gives a metal weak moments that the real one lacks, so this one's may not be real."]}, "run_times": {"this_property": ["Our DFT code, r²SCAN single point with density of states, 8 runs (16 atoms, 9×9×9 k-mesh for the density of states, spin-polarised): from 74 s (5×5×5 k-mesh) to 5.7 min (8×8×8 k-mesh) on 16 vCPUs, summing to 28 min.", "Of these, the runs added for the analysis of the shells (methods run: r²SCAN) used 3.4 vCPU-hours.", "Of these, the runs added for the analysis of the Fermi level (methods run: r²SCAN) used 3.9 vCPU-hours.", "A calculation may also rest on runs that weren't added for it."]}}